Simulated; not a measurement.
{"formula": "HgTiMoO6", "space_group": "P3", "property": "effective masses", "method": {"name": "r²SCAN without spin–orbit coupling or phonons, as the bare bands' conductivity masses, averaged over each edge's carriers at 300 K", "program": "The DFT code and BoltzTraP2 26.3.1", "known_error": "In our tests against HSE06 with spin–orbit coupling, r²SCAN's mean masses were 8% off for the electrons of 12 semiconductors and 13% off for the holes of nine, which were mostly too light."}, "notes": ["A carrier's mass is the harmonic mean over directions.", "The distance to the next band is the least at one k-point, among the states within 0.1 eV of the edge.", "Spin–orbit coupling on its heavy atoms can change the masses markedly.", "Coordinates of k are in the reciprocal axes of the conventional cell.", "The remaining notes are on the crystal's structure and ground state.", "The gap in r²SCAN is typically 20 to 30% too narrow, by our tests."], "structure": {"cell": {"a": 5.155, "c": 4.876}, "sites": [["Hg", "1a", 0, 0, 0], ["Ti", "1b", "1/3", "2/3", 0.4232], ["Mo", "1c", "2/3", "1/3", 0.5235], ["O", "3d", 0.3698, 0.0038, 0.692], ["O", "3d", 0.382, 0.3721, 0.257]], "relaxed_in": "r²SCAN", "starting_structure": "a calculated one from the Alexandria database"}, "values": {"electron_mass_mₑ": 1.2, "electron_masses_by_direction_mₑ": {"in the ab plane": 1.3, "along c": 1.0}, "electron_density_of_states_mass_mₑ": 1.8, "effective_density_of_conduction_states_at_300_K_per_cm3": 6e+19, "conduction_bottom_at": "near k = (0.32, 0.33, 0.22)", "distance_to_the_next_conduction_band_eV": 0.86, "hole_mass_mₑ": 1.2, "hole_masses_by_direction_mₑ": {"in the ab plane": 1.3, "along c": 1.1}, "hole_density_of_states_mass_mₑ": 3.5, "effective_density_of_valence_states_at_300_K_per_cm3": 1.6e+20, "valence_top_at": "M", "distance_to_the_next_valence_band_eV": 0.11}, "ground_state": {"method": "r²SCAN", "program": "dft", "energy_above_hull_meV_per_atom": 71, "magnetic_order": "none"}, "run_times": {"this_property": ["r²SCAN single point with band energies, 2 runs (9 atoms, 96 k-points): 7 s (bands at 1 k-point) and 19 s (bands at 100 k-points) on 4 vCPUs (Intel Xeon).", "r²SCAN single point with band energies, 4 runs (9 atoms, 96 k-points): from 4 s (bands at 267 k-points) to 14 s (bands at 320 k-points) on 16 vCPUs, summing to 39 s.", "BoltzTraP2, band interpolation and Boltzmann transport (9 atoms, 3 bands, 618 irreducible k-points): 13 s on 4 vCPUs (Intel Xeon).", "Together these used 13 vCPU-minutes."]}}